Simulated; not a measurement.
{"property": "adsorption energy", "adsorbate": "Hf(NMe2)4", "adsorbate_name": "tetrakis(dimethylamido)hafnium", "adsorbate_formula": "C8H24HfN4", "surface": "bare monoclinic ZrO₂(-111)", "series": ["Adsorption of compounds of Hf on bare monoclinic ZrO₂(-111), changing the ligands", "Adsorption of the compounds M(NMe2)4 on bare monoclinic ZrO₂(-111), changing the central atom M", "Adsorption of Hf(NMe2)4 on bare oxides, changing the oxide", "Adsorption of Hf(NMe2)4 on monoclinic ZrO₂(-111), changing how the surface is ended"], "definition": "The energy of the slab with one adsorbate, less those of the relaxed clean slab and the free adsorbate, so that a negative one means binding. It has no zero-point, thermal or spin–orbit term.", "method": "Plane-wave PAW DFT, with a dipole correction and Gaussian smearing of 0.01 eV, extrapolated to none. r²SCAN+rVV10 relaxed the slabs at a cutoff of 570 eV with the Γ point. rev-vdW-DF2, RPBE-D3, HSE06-D3 and ωB97M-V are self-consistent single points on those structures, at 510 eV (570 for ωB97M-V). D3 is the dftd3 library's, with zero damping for RPBE and Becke–Johnson damping for HSE06. The free adsorbate is in a box, at Γ, relaxed from a conformer that the learned potential OrbMol chose. The DFT code's cutoffs are the middle of a smooth edge, and its single points have its search for lower electronic states. The slab's runs have no spin, and that with the adsorbate was tested for a magnetic state.", "slab": "The slab was cut from the bulk crystal, with 3 trilayers, of which the lowest is held. Its back is bare and relaxed. Its cell has 72 O and 36 Zr, and one adsorbate on one side, which is 0.75 per nm².", "search": "The learned potential PET-MAD with D3 and another learned potential proposed poses from 240 starts and 48 further moves. DFT took a few steps in 10 trials, and went on to relax 3. The search was for the whole molecule, and didn't look for its reactions, whose products may lie much lower. Starts were put in contact, so a barrier may lie between the gas and a structure here.", "known_errors": "Against 25 measured energies of small molecules on bare MgO, TiO₂ and ZnO, r²SCAN+rVV10 passed our check. It missed them by 0.12 eV on average (20% of their mean), always binding too strongly, and changes between like cases by 0.08 eV (23%). The other methods' errors in the energies were 9% in rev-vdW-DF2, 17% in RPBE-D3, 24% in HSE06-D3 and 19% in ωB97M-V. None of those adsorbates had Hf, so this case counts as unchecked. In 76 adsorptions of molecules on silicon and, less often, its oxide and nitride, mostly weak ones, the mean differences from our values corrected to CCSD(T) were 8% (0.05 eV) for r²SCAN+rVV10, 10% for rev-vdW-DF2, 12% for ωB97M-V, 15% for RPBE-D3 and 17% for HSE06-D3. In 70 random cases, two searches that were at least as thorough as this one differed by over 0.05 eV in five (by up to 1.2 eV, or about 50%), and in a sixth only one of them found a minimum with the molecule whole. So a lower structure is missed in a few per cent or more. In 25 cases, 1.3 to 2 times the area moved the energy by 0.02 eV on average (1%), and 0.19 at most. In 27 cases on nine crystalline faces, a slab half as thick again moved it by 0.01 eV on average (1%) and 0.08 at most, but on rutile TiO₂(110) the thickness moved it by up to 0.3 eV (12%).", "adsorption_energy_eV": {"r²SCAN+rVV10": -3.73, "rev-vdW-DF2": -3.08, "RPBE-D3": -2.98, "HSE06-D3": -3.98, "ωB97M-V": -4.11}, "agreement": "The 5 functionals agree on the sign. They span 1.13 eV, or 30% of r²SCAN+rVV10's value.", "log10_of_the_desorption_rate_per_s": {"about": "Only an estimate, which takes the binding energy for the barrier. Its prefactor of 1e16 per second is assumed, and could be off by two or three powers of ten. Each 0.1 eV of error in the energy is about another, and r²SCAN+rVV10 mostly binds too strongly, so the true rate is probably higher, and may lie outside the range. A reaction may come first.", "150 °C": {"r²SCAN+rVV10": -28, "range_over_the_functionals": [-33, -19]}, "300 °C": {"r²SCAN+rVV10": -17, "range_over_the_functionals": [-20, -10]}}, "in_r²SCAN+rVV10": {"geometry": {"about": "A bond here is a distance within 0.4 Å of the sum of two covalent radii, or 0.3 Å with H.", "binding": "Its Hf is bonded to 2 O of the surface; 2 of its N are each bonded to 1 Zr of the surface.", "bonds_to_the_surface": {"adsorbate Hf (which had bonds to 4 N) to surface O (which had bonds to 2 Zr)": {"ang": [2.17], "bond_index_ICOBI": [0.52]}, "adsorbate N (which had bonds to 2 C and 1 Hf) to surface Zr (which had bonds to 6 O)": {"ang": [2.31, 2.35], "bond_index_ICOBI": [0.46, 0.45]}, "adsorbate Hf (which had bonds to 4 N) to surface O (which had bonds to 3 Zr)": {"ang": [2.33], "bond_index_ICOBI": [0.34]}}, "height_of_its_lowest_N_over_the_outermost_O_ang": 1.08, "its_most_changed_bonds_free_and_adsorbed_ang": {"Hf–N": [[2.034, 2.281], [2.034, 2.224], [2.035, 2.073], [2.034, 2.05]], "C–N": [[1.449, 1.474], [1.445, 1.462], [1.449, 1.463], [1.445, 1.458]], "C–H": [[1.101, 1.114], [1.096, 1.085], [1.096, 1.09], [1.096, 1.09]]}, "largest_move_in_the_slab_but_for_H_ang": {"O": 0.3}, "shortest_distance_to_its_periodic_images_ang": 4.16}, "parts_of_the_energy_eV": {"straining_the_slab": 1.32, "straining_the_adsorbate": 2.54, "between_its_periodic_images_without_the_slab": -0.01, "joining_the_two_in_those_shapes": -7.58}, "rVV10's_term_within_the_whole_eV": -1.13, "bader_charges_e": {"net_on_the_adsorbate's_atoms": 0.1, "at_its_closest_bonds_before_and_after": {"surface O (which had bonds to 2 Zr)": [-1.21, -1.33], "adsorbate N (which had bonds to 2 C and 1 Hf)": [-1.27, -1.27], "surface Zr (which had bonds to 6 O)": [2.65, 2.65], "adsorbate Hf (which had bonds to 4 N)": [2.4, 2.55]}}, "dipole_of_the_free_adsorbate_debye": 0.01, "shift_of_the_vacuum_level_on_adsorption_eV": -0.44, "other_relaxed_structures": [{"binding": "Its Hf is bonded to 2 O of the surface; 2 of its N are each bonded to 1 Zr of the surface.", "closest_bonds": ["adsorbate Hf (which had bonds to 4 N) to surface O (which had bonds to 2 Zr), 2.17 Å", "adsorbate N (which had bonds to 2 C and 1 Hf) to surface Zr (which had bonds to 6 O), 2.31 Å"], "energy_from_the_same_zero_eV": -3.63}], "structure": {"about": "In Å, from the slab's nearest atom, with z along the outward normal.", "cell_ang": [[11.97, 0.0, 0.0], [-4.981, 11.115, 0.0], [0.0, 0.0, 33.0]], "adsorbate": ["Hf -1.37 -0.73 1.53", "C -0.07 -1.42 4.26", "N 0.05 -0.71 3.00", "C 1.38 -0.14 2.88", "H 0.72 -2.18 4.37", "H 0.04 -0.74 5.12", "H -1.03 -1.92 4.35", "H 1.58 0.60 3.67", "H 1.51 0.34 1.91", "H 2.16 -0.92 2.98", "C 0.31 -3.27 1.17", "N -1.10 -2.94 1.01", "C -1.82 -3.88 1.90", "H 0.53 -4.29 0.79", "H 0.97 -2.53 0.70", "H 0.61 -3.30 2.22", "H -2.89 -3.75 1.82", "H -1.52 -3.74 2.94", "H -1.57 -4.92 1.63", "C -3.30 -0.65 3.95", "N -3.11 -1.11 2.59", "C -4.34 -1.65 2.08", "H -2.44 -0.09 4.31", "H -3.48 -1.49 4.65", "H -4.18 0.01 4.03", "H -4.23 -2.10 1.09", "H -4.76 -2.44 2.72", "H -5.13 -0.87 1.99", "C -0.97 2.34 1.98", "N -1.90 1.42 1.32", "C -3.26 1.79 1.69", "H 0.06 2.10 1.72", "H -1.17 3.38 1.67", "H -1.08 2.30 3.07", "H -4.00 1.17 1.16", "H -3.44 1.65 2.76", "H -3.48 2.84 1.45"], "nearest_atoms_of_the_slab": ["O 0.00 0.00 0.00", "Zr -1.48 1.29 -0.95", "O -2.62 -0.75 -0.44", "O -2.56 3.16 -0.68", "Zr -2.00 -2.89 -1.16", "O -0.04 -2.26 -1.52", "Zr 1.13 -4.05 -1.57", "O -0.81 -4.66 -1.24", "O -3.25 -4.46 -0.55", "O -6.20 -3.47 -0.10", "O -0.08 2.81 -0.97", "O -5.52 3.98 -0.11", "O 3.04 -4.46 -0.67", "O -5.65 1.45 -1.23", "Zr 1.19 -0.61 -1.58", "Zr -2.10 -6.29 -1.02", "O 3.06 -0.66 -0.53", "O -4.04 -2.35 -1.97", "Zr -4.51 -0.36 -1.46", "Zr -4.47 3.14 -1.56", "Zr -1.35 4.67 -1.30", "O -6.43 -0.88 -0.98", "O 2.38 -2.46 -2.24", "O -3.27 1.20 -2.18", "Zr -5.10 -4.29 -1.53", "O 1.56 -6.03 -2.10", "Zr 4.25 -2.57 -1.00", "O 0.69 5.15 -1.26"]}}, "orbital_levels_from_the_vacuum_eV": {"about": "A thin slab's edges differ from a thick crystal's, and may be those of either face. An empty level within 1.2 eV of the vacuum is left out.", "r²SCAN+rVV10": {"clean_slab_over_the_whole_zone": {"highest_filled": -6.85, "lowest_empty": -2.74}, "free_adsorbate": {"highest_filled": -4.74}, "with_the_adsorbate_on_the_mesh": {"highest_filled": -4.72, "lowest_empty": -2.31, "shares_of_those_on_the_adsorbate": [0.97, 0.01]}}, "HSE06": {"clean_slab_over_the_whole_zone": {"highest_filled": -7.54, "lowest_empty": -2.34}, "free_adsorbate": {"highest_filled": -5.38}, "with_the_adsorbate_on_the_mesh": {"highest_filled": -5.31, "lowest_empty": -1.96, "shares_of_those_on_the_adsorbate": [0.97, 0.01]}}}, "runs_below": "They are those on the slab with its adsorbate, and any that ran out of memory. The references' had like inputs, and are left out with their warnings. The first steps were stopped after six on purpose, which the DFT code can call a failure.", "run_times": ["run in the DFT code that needed more memory, 3 runs: 73 to 301 s each on 8 vCPUs (AMD EPYC).", "relaxations with a learned potential, and not DFT (145 atoms): 50 s on one shared H100.", "search for poses with the learned potential PET-MAD-S 1.6.0 and D3 (145 atoms): 2,525 s on 16 vCPUs (AMD EPYC).", "r²SCAN+rVV10 first steps from several poses in the DFT code, 3 runs (145 atoms): 311 to 634 s each on 8 vCPUs (AMD EPYC).", "r²SCAN+rVV10 relaxation, 3 runs (145 atoms): 287 to 633 s each on 8 vCPUs (AMD EPYC).", "r²SCAN+rVV10 single point, 2 runs (145 atoms): 168 to 264 s each on 16 vCPUs (AMD EPYC).", "rev-vdW-DF2 and RPBE single points (145 atoms): 75 s on 8 vCPUs (AMD EPYC).", "HSE06 single point (145 atoms): 26 s on one H200.", "ωB97M-V single point (145 atoms): 40 s on one H200."]}